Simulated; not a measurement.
{"subject": "A step of wet etching: the Zr–O bond of Zr(OH)₃–OSi(OH)₃, attacked in water by H₃O⁺ (hydrolysis), with 3 further water molecules", "context": "The cluster is a free molecule that stands for one site of a silicate of Zr, with no lattice to hold it. A metal starts with at most four neighbours here, fewer than it has in many solids, and so may react far more easily than its film. Its levels include its uptake of water, which is taken to be fast, so they aren't like for like with a nonmetal's. It can take up only the case's own few waters, which it shares with any second metal, so it may still have too few. The etchant is met in acid baths. Clusters and etchants are crossed systematically, so this needn't be a workable etch, and one step's rate isn't a film's etch rate.", "cluster_smiles": "O[Si](O)(O)[O:2][Zr:1]([OH])([OH])[OH]", "etchant_smiles": "[OH3+:3]", "numbered_atoms": "1 is the centre, 2 leaves it, and 3 or an atom like it attacks. Protons on N, O, S and halogens are free to move, so the names are of the starting forms.", "total_charge": 1, "method": {"search": "A learned potential (OrbMol-v2), with a correction for the solvent that we fitted to DFT, searched at random for the complexes, intermediates and saddles, with protons passing directly or by way of the other molecules. It kept only paths on which the named etchant breaks the named bond, though a water may bind the centre too, and which leave the cluster's other bonds whole. So an attack by another of the molecules, on another bond or on a capping group may be faster. It also left out structures with a further bridge to a metal, which can be much lower. Most of that search ran on a quicker network that we taught to copy the potential, which then refined the lowest. A second search tried more of the waters on each metal, and other ways of sharing them and their protons, at the minima and saddles of the likelier paths, and a third did so again at those that then seemed to decide the barrier. DFT converged those that seemed clearly lower, and ωB97M-V chose among them. B3LYP-D4 binds each of a metal's ligands about 10 kJ/mol more weakly than ωB97M-V. That, and its liking for H₃O⁺, were then allowed for in choosing those forms, the paths and the side wells. All structures are closed shells, so no path by way of radicals, or of the solid's own electrons and holes, was searched.", "structures_and_vibrations": "B3LYP-D4 in PySCF, in a C-PCM continuum of water with SMD's radii (but at least 2 Å for metals), then converged the lowest candidates, followed each saddle downhill to both its ends by relaxations in short steps, and gave the vibrations, by differences of its forces. Its basis is def2-SVP on H to F, and def2-TZVP on heavier atoms without the main groups' f functions, with diffuse functions on N, chalcogens and halogens. Every structure, vibration and energy here is from DFT or beyond. ", "energies": "Final energies are single points by PySCF, in the def2-TZVPD basis with density fitting, in SMD's continuum of water at 25 °C, with SMD18's radii for Br and I and at least 2 Å for each metal. Elements past Kr have def2's scalar-relativistic core potentials, and there is no other relativity, no spin–orbit coupling and no counterpoise correction. The second continuum is C-PCM, with 1.2 times the van der Waals radii (1.32 Å for H, and at least 2.4 Å for metals) and no surface tensions. The values in a vacuum are on the same structures. There most ions with two or more negative charges don't bind their last electrons, which only the basis holds in. CCSD(T) is a composite estimate of its basis limit in a vacuum, with ωB97M-V's solvation energy added: Hartree–Fock in quadruple zeta, MP2's correlation extrapolated from triple and quadruple zeta (both by PySCF), and Psi4's DLPNO-CCSD(T) less its local MP2 in triple zeta, with its normal cut-offs, but for a tight one on pairs and looser ones on triples. The bases are jun-cc-pV(n+d)Z for H, B to F and Al to Cl, cc-pwCVnZ for the d block, and aug-cc-pwCVnZ less its highest diffuse shell for the heavier p block, with core potentials from Cu on. The d block's outer cores and the heavier p block's d shells are correlated, and other cores are frozen. On 14 small reactions of ours, the local approximation was 0.014 eV (0.6% of their mean size) from canonical CCSD(T) on average, and at most 0.04 eV (3%), and bound every complex a little too weakly.", "charges_and_bond_orders": "Charges, Wiberg's bond orders (both in intrinsic atomic orbitals) and frontier levels are ωB97M-V's in SMD. Atoms are numbered by their lines in that point's own structure, and angles are in degrees.", "free_energies": "A free energy adds to each method's energy the zero-point and thermal terms of a rigid rotor and harmonic oscillator, with Grimme's free-rotor entropy for soft modes, at 1 mol/L. Each state is the lowest arrangement that was found for it, with no symmetry number or entropy of conformers, so values are for one bond. Changes of conformer and of hydrogen bonds, the moves of protons away from an intermediate's centre or within the reactants' and products' complexes, and a metal's uptake of water are all taken to be fast.", "barriers_and_rates": "The barrier is the largest rise in free energy along the path, from the separate reactants, their complex, or any intermediate that is reached before that rise's top. B3LYP-D4, with estimated thermal terms, judges which minima off the path are so reached. But where such a minimum seemed deep enough to raise the barrier, and its way in lay within about 30 kJ/mol of that top, ωB97M-V at 25 °C settles it for all methods. Every method's barrier is along the path that is lowest by ωB97M-V, which needn't be its own lowest. Rates are Eyring's, with no tunnelling or recrossing. The continuum is that of pure water at 25 °C at every temperature, which is a rough stand-in for a hot or concentrated bath, and its own entropy is counted in the energy. Bringing molecules together costs a gas's entropy here, so a barrier from the separate reactants probably grows too fast with temperature, by roughly 15 kJ/mol in 100 K, and these rates give no reliable activation energy."}, "known_errors": "These calculations missed their check against measurements, in every method. On 31 measured rates of molecules in water, ωB97M-V's barriers are 13 kJ/mol (17%) off on average, which is over a hundredfold in rate. It orders 49 of 53 clearly different pairs of molecules' rates rightly, but its differences are about as far off as the measured ones are large. Against 19 etch rates of Si, Ge and their compounds, each taken as one site's barrier, it's 27 kJ/mol (30%) off, and orders only 16 of 21 clear pairs rightly, so it doesn't predict selectivities. Its 22 activation energies are 30 kJ/mol (51%) too low on average. No molecule tested an oxidation, fluoride's attack on Si, or any bond of Si or Ge but Si–O, and nothing tested HfO₂, ZrO₂, a low-k film or any III–V compound but AlN. For metals, ωB97M-V's barriers are 15 kJ/mol (29%) too low on average for eight exchanges on dissolved Al and Ga. Against nine etch rates of metals' oxides they are 44 (54%) too low, and order only 8 of 14 clear pairs rightly. Water's own path also runs in such a bath, so a barrier above water's doesn't mean that this etchant slows the step. In our own tests, three new searches in place of the one, with an earlier and less thorough way of following them up, moved 102 barriers by 4 kJ/mol (6%) on average, 13 of them by over 10, and by at most 26. Converging and vibrating the structures again in a triple-zeta basis on every atom moved 21 smaller cases' barriers by 1.2 kJ/mol (1.4%) on average, and by at most 4. The forces leave out the grid's response. Adding it, on a finer grid, moved 34 structures' free energies by 0.3 kJ/mol on average (0.4% of a typical barrier), and by at most 3.", "separate_reactants": {"about": "The zero of every level is the cluster alone at 1 mol/L, and the etchant together with its waters at 1 mol/L, each in the continuum. Its metal has taken up no more water there, so the other levels include any that it then binds.", "cluster": {"centre": "Zr6", "centre's_charge": 1.87, "centre's_neighbours": [{"atoms": "Zr6–O5", "group": "O(Si), which leaves", "length_ang": 1.992, "bond_order": 0.78, "charge": -0.96, "hydrogen_bonds_accepted": 0}, {"atoms": "Zr6–O7", "group": "OH", "length_ang": 1.977, "bond_order": 0.9, "charge": -0.86, "hydrogen_bonds_accepted": 0, "angle_from_the_leaving_atom": 107}, {"atoms": "Zr6–O8", "group": "OH", "length_ang": 1.979, "bond_order": 0.9, "charge": -0.85, "hydrogen_bonds_accepted": 0, "angle_from_the_leaving_atom": 111}, {"atoms": "Zr6–O9", "group": "OH", "length_ang": 1.984, "bond_order": 0.89, "charge": -0.86, "hydrogen_bonds_accepted": 0, "angle_from_the_leaving_atom": 110}], "highest_filled_eV": -11.077, "lowest_empty_eV": 0.472, "imaginary_modes_counted_as_real_per_cm": ["19i"]}, "etchant_with_its_waters": {"molecules": "H₃O⁺ + 3 H₂O", "highest_filled_eV": -12.24, "imaginary_modes_counted_as_real_per_cm": ["30i"]}}, "mechanism": "hydrolysis, in which the metal's uptake of water isn't counted as a step of its own", "lowest_path_found": [{"point": "the reactants' complex", "molecules": "SiZrH₁₁O₉⁺ + 2 H₂O", "free_energy_at_25_C_kJ_per_mol": {"ωB97M-V": -60.3, "PBE0-D3(BJ)": -45.7, "r²SCAN-D4": -55.9, "LC-ωPBE-D3(BJ)": -52.2, "ωB97M-V in C-PCM": -82.3}, "energy_without_thermal_terms_by_ωB97M-V_kJ_per_mol": -145.5, "centre": "Zr6", "centre's_charge": 1.74, "centre's_neighbours": [{"atoms": "Zr6–O5", "group": "O(Si), which leaves", "length_ang": 2.003, "bond_order": 0.79, "charge": -0.94, "hydrogen_bonds_accepted": 0}, {"atoms": "Zr6–O7", "group": "OH", "length_ang": 1.989, "bond_order": 0.89, "charge": -0.84, "hydrogen_bonds_accepted": 0, "angle_from_the_leaving_atom": 101}, {"atoms": "Zr6–O8", "group": "OH", "length_ang": 1.964, "bond_order": 0.97, "charge": -0.81, "hydrogen_bonds_accepted": 0, "angle_from_the_leaving_atom": 103}, {"atoms": "Zr6–O9", "group": "OH₂", "length_ang": 2.31, "bond_order": 0.3, "charge": -0.7, "hydrogen_bonds_accepted": 0, "angle_from_the_leaving_atom": 162}, {"atoms": "Zr6–O11", "group": "OH₂", "length_ang": 2.284, "bond_order": 0.32, "charge": -0.72, "hydrogen_bonds_accepted": 0, "angle_from_the_leaving_atom": 92}, {"atoms": "Zr6–O13", "group": "OH₂", "length_ang": 2.269, "bond_order": 0.34, "charge": -0.72, "hydrogen_bonds_accepted": 0, "angle_from_the_leaving_atom": 86}]}, {"point": "saddle 1", "what": "Between the two ends of its descents, Zr6–O5 breaks.", "unstable_mode_per_cm": "76i", "that_mode_mostly_changes": ["O5–Zr6"], "free_energy_at_25_C_kJ_per_mol": {"ωB97M-V": 3.4, "PBE0-D3(BJ)": 7.9, "r²SCAN-D4": 1.1, "LC-ωPBE-D3(BJ)": 7.6, "ωB97M-V in C-PCM": 3.3}, "energy_without_thermal_terms_by_ωB97M-V_kJ_per_mol": -83.9, "centre": "Zr6", "centre's_charge": 1.85, "centre's_neighbours": [{"atoms": "Zr6–O5", "group": "OH(Si), which leaves", "length_ang": 3.273, "bond_order": 0.05, "charge": -0.89, "hydrogen_bonds_accepted": 1}, {"atoms": "Zr6–O7", "group": "OH", "length_ang": 1.942, "bond_order": 1.03, "charge": -0.78, "hydrogen_bonds_accepted": 0, "angle_from_the_leaving_atom": 176}, {"atoms": "Zr6–O8", "group": "OH₂", "length_ang": 2.233, "bond_order": 0.38, "charge": -0.7, "hydrogen_bonds_accepted": 0, "angle_from_the_leaving_atom": 74}, {"atoms": "Zr6–O9", "group": "OH₂", "length_ang": 2.257, "bond_order": 0.36, "charge": -0.72, "hydrogen_bonds_accepted": 0, "angle_from_the_leaving_atom": 82}, {"atoms": "Zr6–O11", "group": "OH", "length_ang": 2.006, "bond_order": 0.82, "charge": -0.82, "hydrogen_bonds_accepted": 1, "angle_from_the_leaving_atom": 73}, {"atoms": "Zr6–O13", "group": "OH", "length_ang": 2.008, "bond_order": 0.82, "charge": -0.82, "hydrogen_bonds_accepted": 1, "angle_from_the_leaving_atom": 71}]}, {"point": "the products' complex", "molecules": "ZrH₉O₆⁺ + SiH₄O₄ + H₂O", "free_energy_at_25_C_kJ_per_mol": {"ωB97M-V": -36.0, "PBE0-D3(BJ)": -22.0, "r²SCAN-D4": -32.3, "LC-ωPBE-D3(BJ)": -28.4, "ωB97M-V in C-PCM": -49.8}, "energy_without_thermal_terms_by_ωB97M-V_kJ_per_mol": -116.4, "centre": "Zr6", "centre's_charge": 1.77, "centre's_neighbours": [{"atoms": "Zr6–O5", "group": "OH(Si), which leaves", "length_ang": 4.25, "bond_order": 0, "charge": -0.89, "hydrogen_bonds_accepted": 1}, {"atoms": "Zr6–O7", "group": "OH", "length_ang": 2.019, "bond_order": 0.8, "charge": -0.81, "hydrogen_bonds_accepted": 1}, {"atoms": "Zr6–O8", "group": "OH", "length_ang": 2.019, "bond_order": 0.79, "charge": -0.81, "hydrogen_bonds_accepted": 1}, {"atoms": "Zr6–O9", "group": "OH₂", "length_ang": 2.342, "bond_order": 0.28, "charge": -0.7, "hydrogen_bonds_accepted": 0}, {"atoms": "Zr6–O11", "group": "OH", "length_ang": 1.955, "bond_order": 0.99, "charge": -0.8, "hydrogen_bonds_accepted": 0}, {"atoms": "Zr6–O12", "group": "OH₂", "length_ang": 2.259, "bond_order": 0.35, "charge": -0.72, "hydrogen_bonds_accepted": 0}, {"atoms": "Zr6–O13", "group": "OH₂", "length_ang": 2.264, "bond_order": 0.36, "charge": -0.7, "hydrogen_bonds_accepted": 0}]}], "barrier": {"at_25_C_kJ_per_mol": {"ωB97M-V": 63.7, "PBE0-D3(BJ)": 53.7, "r²SCAN-D4": 57.0, "LC-ωPBE-D3(BJ)": 59.8, "ωB97M-V in C-PCM": 85.6}, "range_over_the_methods_kJ_per_mol": 31.9, "that_range_as_percent_of_ωB97M-V's_barrier": 50, "by_ωB97M-V_it_runs": "from the reactants' complex to saddle 1", "its_parts_by_ωB97M-V_kJ_per_mol": {"energy_in_a_vacuum": 107.9, "the_continuum": -46.4, "zero_point_energy": -1.5, "thermal_enthalpy": -4.2, "minus_T_times_entropy": 7.9}, "the_same_rise_by_the_structures'_B3LYP-D4_kJ_per_mol": 60.7}, "rates": [{"celsius": 25, "barrier_by_ωB97M-V_kJ_per_mol": 63.7, "log10_of_the_rate_per_second_with_1_mol_per_L_of_etchant": {"ωB97M-V": 1.6, "PBE0-D3(BJ)": 3.4, "r²SCAN-D4": 2.8, "LC-ωPBE-D3(BJ)": 2.3, "ωB97M-V in C-PCM": -2.2}}, {"celsius": 80, "barrier_by_ωB97M-V_kJ_per_mol": 65.2, "log10_of_the_rate_per_second_with_1_mol_per_L_of_etchant": {"ωB97M-V": 3.2, "PBE0-D3(BJ)": 4.7, "r²SCAN-D4": 4.2, "LC-ωPBE-D3(BJ)": 3.8, "ωB97M-V in C-PCM": 0.0}}, {"celsius": 160, "barrier_by_ωB97M-V_kJ_per_mol": 67.7, "log10_of_the_rate_per_second_with_1_mol_per_L_of_etchant": {"ωB97M-V": 4.8, "PBE0-D3(BJ)": 6.0, "r²SCAN-D4": 5.6, "LC-ωPBE-D3(BJ)": 5.3, "ωB97M-V in C-PCM": 2.1}}], "net_reaction": {"about": "That bond's reaction with the neutral reagent, between separate molecules in the continuum with no explicit water, each at 1 mol/L but for water, which is pure. Against eight measured equilibria, ωB97M-V's net reactions are 28 kJ/mol (109%) too favourable for the four in which HF replaces a borate's OH, and 6 (47%) off on average for the rest.", "smiles": "O + O[Si](O)(O)[O][Zr]([OH])([OH])[OH] >> O[Si](O)(O)O + [OH][Zr]([OH])([OH])[OH]", "free_energy_at_25_C_kJ_per_mol": {"ωB97M-V": 12.7, "PBE0-D3(BJ)": 13.3, "r²SCAN-D4": 11.0, "LC-ωPBE-D3(BJ)": 14.9, "CCSD(T)": 15.8, "ωB97M-V in C-PCM": 12.4}, "energy_without_thermal_terms_by_ωB97M-V_kJ_per_mol": 33.1}, "starts_in_the_search": 12206, "series": ["M(OH)₃–OSi(OH)₃, in which what changes is the element M", "Zr(OH)₃–OSi(OH)₃ with each etchant"], "structures_ang": {"the separate cluster": ["O 0.551 -0.863 -2.465", "Si 1.093 -1.087 -0.927", "O 0.850 -2.677 -0.603", "O 2.706 -0.822 -0.790", "O 0.374 -0.093 0.111", "Zr -0.959 0.975 1.136", "O -1.797 2.242 -0.129", "O -0.093 1.883 2.666", "O -2.342 -0.222 1.905", "H 0.480 0.044 -2.799", "H -1.749 3.208 -0.177", "H 3.302 -1.321 -1.368", "H -0.033 -3.050 -0.747", "H 0.793 2.274 2.696", "H -3.176 -0.490 1.492"], "the reactants' complex": ["O 0.916 -3.767 -0.225", "Si 0.642 -2.292 0.434", "O -0.231 -2.421 1.841", "O 2.154 -1.745 0.732", "O -0.222 -1.308 -0.494", "Zr -0.725 0.303 -1.573", "O 0.377 0.024 -3.206", "O -2.488 -0.191 -2.286", "O -1.274 2.467 -2.166", "O -0.627 0.183 2.659", "O 1.059 1.501 -0.800", "O 1.832 0.846 1.657", "O -1.542 1.158 0.364", "H 0.155 -4.314 -0.469", "H 0.112 -3.009 2.532", "H 2.207 -0.831 1.094", "H 1.324 0.153 -3.354", "H -3.406 0.053 -2.452", "H -1.813 2.594 -2.964", "H 1.020 0.752 2.209", "H -1.092 0.357 3.492", "H -0.596 -0.796 2.547", "H 1.847 1.504 -1.366", "H 1.375 1.322 0.132", "H -0.567 3.133 -2.201", "H 2.457 1.385 2.164", "H -1.661 2.117 0.446", "H -1.233 0.821 1.253"], "saddle 1": ["O 0.782 -1.653 2.301", "Si -0.495 -2.013 1.351", "O -1.915 -1.374 1.838", "O -0.745 -3.626 1.372", "O -0.116 -1.395 -0.131", "Zr 0.186 1.830 0.335", "O 0.250 3.762 0.520", "O -0.828 1.578 -1.639", "O 1.983 1.537 -0.998", "O 2.339 -1.027 -1.257", "O 1.351 0.932 1.699", "O -2.134 -0.730 -1.831", "O -1.546 1.216 1.144", "H 1.094 -0.716 2.190", "H -1.953 -0.398 1.659", "H 0.003 -4.220 1.211", "H 0.828 4.353 1.025", "H -1.375 0.751 -1.772", "H 1.985 1.958 -1.873", "H -0.847 -1.259 -0.782", "H 3.026 -1.388 -0.676", "H -0.314 1.710 -2.452", "H 1.480 -1.271 -0.833", "H 2.318 1.000 1.660", "H 2.221 0.562 -1.139", "H -2.224 -1.143 -2.705", "H -3.021 -0.754 -1.435", "H -2.333 1.778 1.217"], "the products' complex": ["O -0.639 3.769 -3.012", "Si -0.632 2.459 -2.039", "O -0.415 1.104 -2.910", "O -1.995 2.434 -1.146", "O 0.701 2.582 -1.062", "Zr -0.754 -1.078 0.534", "O -0.746 -1.121 -1.484", "O -1.958 0.529 0.741", "O -0.391 -0.764 2.827", "O 3.278 -1.216 0.661", "O -1.946 -2.585 0.895", "O 1.031 0.302 0.424", "O 0.945 -2.526 0.909", "H -1.401 3.934 -3.587", "H -0.533 0.236 -2.427", "H -2.045 1.734 -0.435", "H -1.226 -1.794 -1.991", "H -2.231 0.914 1.587", "H -0.066 -1.520 3.343", "H 1.004 1.134 -0.108", "H 3.842 -1.437 -0.098", "H 3.885 -1.082 1.407", "H 0.759 3.341 -0.461", "H -2.063 -3.505 1.163", "H -1.106 -0.368 3.351", "H 1.950 -0.054 0.427", "H 0.869 -3.218 1.585", "H 1.884 -2.204 0.901"]}, "run_times": ["search by a learned potential (OrbMol-v2) plus a model of solvation (28 atoms): 797 s on 32 vCPUs (AMD EPYC).", "convergence of saddles, with the descents to their ends, by B3LYP-D4 in C-PCM water, in PySCF (28 atoms): 693 s on 16 vCPUs (AMD EPYC).", "relaxation of the lowest candidates by B3LYP-D4 in C-PCM water, in PySCF, 2 runs (28 atoms): 456 to 843 s each on 16 vCPUs (AMD EPYC, Intel Xeon).", "search by a learned potential (OrbMol-v2) plus a model of solvation, 5 runs (13 to 28 atoms): 116 to 839 s each on 16 vCPUs (AMD EPYC, Intel Xeon).", "vibrations by B3LYP-D4 in C-PCM water, in PySCF, 3 runs (28 atoms): 665 to 936 s each on 32 vCPUs (AMD EPYC, Intel Xeon).", "def2-TZVPD single points in PySCF, in four functionals in SMD water, and in ωB97M-V also in C-PCM and a vacuum, 3 runs (28 atoms): 664 to 761 s each on 8 vCPUs (AMD EPYC, Intel Xeon).", "relaxation of the lowest candidates by B3LYP-D4 in C-PCM water, in PySCF (15 atoms): 377 s on 8 vCPUs (Intel Xeon).", "vibrations by B3LYP-D4 in C-PCM water, in PySCF (15 atoms): 196 s on 16 vCPUs (AMD EPYC).", "relaxation of the lowest candidates by B3LYP-D4 in C-PCM water, in PySCF, 4 runs (3 to 13 atoms): 17 to 136 s each on 4 vCPUs (AMD EPYC).", "vibrations by B3LYP-D4 in C-PCM water, in PySCF, 4 runs (3 to 13 atoms): 7 to 149 s each on 4 vCPUs (AMD EPYC, Intel Xeon).", "search by a learned potential (OrbMol-v2) plus a model of solvation, 3 runs (3 to 9 atoms): 10 to 228 s each on 4 vCPUs (AMD EPYC).", "def2-TZVPD single points in PySCF, in four functionals in SMD water, and in ωB97M-V also in C-PCM and a vacuum, 5 runs (3 to 15 atoms): 18 to 393 s each on 4 vCPUs (AMD EPYC, Intel Xeon)."]}